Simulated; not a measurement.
{"defect": "a dangling bond on N, backed by three Ga", "passivant": "S in place of the N", "place": "1.3 Å into the GaN from interface 2, the N face, (000-1), of GaN under Al₂O₃", "stack": "Al₂O₃ on GaN(0001)", "series": ["one dangling bond's passivants (at H168, a dangling bond on N, backed by three Ga) in a stack of Al₂O₃ on GaN(0001), by the passivant", "S in place of the N on the dangling bonds in a stack of Al₂O₃ on GaN(0001)", "S in place of the X (X is the site's own atom), at the dangling bond that H168 leaves in a stack of Al₂O₃ on Al₀.₂₅Ga₀.₇₅N(0001), and in stacks of the same bonding, by the channel's share of Al"], "model": "The clean cell has 285 atoms and is 11.5 × 11.5 Å in the plane. It repeats 13 Å of GaN and 11 Å of amorphous Al₂O₃, with no vacuum. The cell is a periodic stack of 13 Å of GaN(0001), at its own r²SCAN lattice in the plane, and 11 Å of amorphous Al₂O₃, of about 3.2 g/cm³. The channel's two faces have 14 Ga–O, 12 N–Al, 3 N–H and 1 Ga–H bonds. The film has just enough oxygen to close every shell. The learned potentials NEP89 and PET-MAD melted the film and cooled it over about 110 ps, with restraints that kept the faces' chosen bonds, the layers and a small dipole, and hindered its crystallising. It was chosen from several such quenches for a clean gap and a weak field in the channel, in r²SCAN. r²SCAN made and undid 24 defects in it, to let it settle, and relaxed its atoms and its period. A real interface has many local structures, and this is only one model. The disorder of so small a cell leaves a built-in field of about 0.9 V/nm in the film, in HSE06, which shifts its levels with depth. The Al₂O₃ has partly ordered, following the crystal, with its O in five planes, so it is no true glass, though its band edges are taken as the glass's.", "method": "Plane-wave PAW DFT in our DFT code, with waves that fade out about a cutoff of 510 eV and end at 561, the one k-point (¼, ¼, ¼) and 0.01 eV of Gaussian smearing. The meta-GGA r²SCAN and the screened hybrid HSE06 each relaxed all the atoms, at a fixed lattice. The learned potential PET-MAD, which knows no charge, relaxed 12 starts of the bare defect and 17 with the passivant, and proposed their forms. Rough neutral single points, and then the relaxed states' orbitals, suggested which charges could be stable with the Fermi level between about -1.5 and 4.0 eV on HSE06's scale below. No charge past ±4 was tried, nor past ±2 in a cell that differs from the clean one only by an O atom or an added H. r²SCAN relaxed the likeliest forms, and any that were built by rule, with the charge +3, +2, +1, 0 or −1 when bare and +2, +1 or 0 with the passivant. HSE06 relaxed the lowest of them, and further starts. Each charge's lowest state was then solved again with a free spin and a search for lower electronic states. A charge counts only if it stays at the defect, and its periodic images are removed by this study's own solution of Komsa and Pasquarello's model for layered dielectrics. The single points are only of the charges that HSE06 holds. So small a cell can't show a shallow level. A layer's band edges are calculated apart, in the same functional on a k-mesh, and lined up by the potential at its inner atoms. They are the bulk material's, and lack a thin layer's confinement, though a monolayer's are those of the lone sheet. A crystal's have r²SCAN's shift from spin–orbit coupling, which nothing else has, and a glass's lie in the tails of its bands. No energy has vibrations or temperature.", "known_errors": "Against 10 measured activation energies of H₂'s reaction with dangling bonds and of the H's loss, with zero-point terms, HSE06 was 0.35 eV off on average (16% of their size). That missed our marks, but beat predicting no change between like cases. The others' mean misses were: HISS 0.36 eV (17%), r²SCAN 0.39 eV (18%). At the Si and Ge of a channel, its barriers counted from H₂ in the gas were on average 0.33 eV too low (21%), and its energies to free an H atom 0.48 eV too high (18%). Some of the measured barriers count from H₂ dissolved in the oxide, which could move that first error by 0.1 eV (6%) either way. Those are all in Si, SiGe, SiC or SiO₂, and no other material's, passivant's or step's energy was checked. r²SCAN's anharmonic X–H stretches were on average 2.6% from 12 measured ones, some of them on free surfaces. That failed our check, as it did no better between like cases than predicting no change. Against 10 measured levels of dangling bonds at Si and SiC under SiO₂, HSE06 was 0.58 eV off on average (28% of the gap). That failed our check, as it did no better between like cases than predicting no change. On Si its +1/0 levels were on average 0.31 eV too low (28%), and its 0/−1 levels 0.13 eV too high (12%). On SiC those of a C adatom over a second-layer C, which may not be the measured centre, were 2.01 eV too high (62%). On the hollow site, which was tried afterwards, its +1/0 level was 0.43 eV too low (13%), and its 0/−1 level 0.92 eV too high (28%). Against 46 measured levels of main-group defects in bulk crystals, placed in the middle of such stacks' channels, HSE06 gave a value for 43, and was 0.13 eV off on average (7% of the gap). That missed our marks, but beat predicting no change between like cases. Against 24 measured levels of transition metals placed likewise, HSE06 was 0.18 eV off on average (13% of the gap). That passed our check. Against 9 measured levels in insulators, which are less surely assigned, HSE06 gave a value for 7, and was 0.54 eV off on average (8% of the insulator's calculated gap), mostly too low. That missed our marks, but beat predicting no change between like cases. Against 36 measured valence offsets at insulators, HSE06 was 0.73 eV off on average (36% of their size), mostly too low. That missed our marks, but beat predicting no change between like cases. HSE06's isotropic hyperfine couplings were a median of 22% from 9 measured ones. That missed our marks, but beat predicting no change between like cases. This stack's HSE06 barrier for holes from GaN into amorphous Al₂O₃, at its (0001) face, is 0.65 eV (60%) under the median of 5 laboratories' measurements, which span 1.4 eV. This stack's HSE06 barrier for holes from GaN into amorphous Al₂O₃, at its (000-1) face, is 0.56 eV (28%) under one laboratory's measurement. This stack's HSE06 barrier for electrons from GaN into amorphous Al₂O₃, at its (0001) face, is 0.40 eV (18%) under one laboratory's measurement. A 4×4 k-mesh moved r²SCAN's formation energies of seven defects by up to 0.03 eV (about 1%) in a stack on Si that is 12 Å wide, and a Si vacancy's by 0.18 eV (about 5%) in one of 11 Å. The search for forms had one round unless the method says two, and it can miss a lower one, above all in a glass. After one round, a harder search put some charge over 0.1 eV lower in r²SCAN in 18 of 70 random defects, by 0.55 eV on average (19% of those formation energies) and up to 1.3. After two, a third round did so in 8 of 50 others, by 0.47 eV on average (23% of those formation energies) and up to 1.0. A state with fewer than two unpaired electrons had our DFT code's light search for lower electronic states, and its standard one lowered none of 180 such states. In 139 defects, VASP's r²SCAN levels on the same structures differed by 0.02 eV on average (0.8% of the first layer's HSE06 gap). In 73 cases drawn at random, a wider search from another seed found a passivated form over 0.1 eV lower in r²SCAN for 21, by up to 3.44 eV (74% of its binding energy). In 69 cases, VASP's r²SCAN binding energy on the same structures differed by 0.03 eV on average (0.5%).", "notes": ["With the passivant: Other charges were tried only in r²SCAN, which gave none that HSE06 took up. This cell can't show a shallow level."], "conventions": "Edges, levels and orbitals count from each functional's own valence edge of GaN, where that layer comes nearest to the bare defect. A built-in field makes that edge vary with depth, which moves any energy that changes the charge. A binding energy is what it takes to remove the passivant, and a reaction energy is negative where passivation gives energy off. A solid element has its r²SCAN structure, a dense k-mesh, and no spin unless it's Cr, Mn, Fe, Co or Ni. An energy at an edge or at mid-gap has the Fermi level there in GaN, and each defect in its lowest held charge. Atoms keep their numbers in the clean stack, added ones follow those, and z runs across the layers. Each near atom is at its periodic image nearest the defect, so a bond may cross the cell's edge. An IAO charge is an atom's charge in our DFT code's intrinsic atomic orbitals.", "band_edges_eV": {"HSE06": {"GaN": {"valence": 0.0, "conduction": 3.21}, "amorphous Al₂O₃": {"valence": -1.45, "conduction": 3.98}}, "HISS": {"GaN": {"valence": 0.0, "conduction": 4.06}, "amorphous Al₂O₃": {"valence": -1.72, "conduction": 4.79}}, "TASK": {"GaN": {"valence": 0.0, "conduction": 3.11}, "amorphous Al₂O₃": {"valence": -1.28, "conduction": 4.83}}, "r²SCAN": {"GaN": {"valence": 0.0, "conduction": 2.36}, "amorphous Al₂O₃": {"valence": -1.18, "conduction": 3.19}}, "G₀W₀ from HSE06, in the bulk crystal, on HSE06's scale, with no like correction to the defect's levels": {"known_error": "G₀W₀'s edges aren't shown to be better than the hybrids'. It has no vertex terms or vibrations, its gap of Si is 1.41 eV, or 26% over the 1.12 measured at room temperature, and a start from r²SCAN made seven crystals' gaps 6 to 15% narrower.", "GaN": {"valence": -0.8, "conduction": 3.11}}}, "reaction_energy_at_mid-gap_eV": {"exchanging atoms with orthorhombic S₈ and N₂ molecules": {"HSE06": -1.85, "HISS": -1.93, "r²SCAN": -1.56}}, "effect on the gap of GaN": {"bare, it has a deep level in the gap; with the passivant, it is neutral across the gap": ["HSE06", "HISS", "r²SCAN"]}, "lowest_held_charges_as_the_Fermi_level_rises_through_that_gap": {"bare": {"HSE06": ["0", "−1"], "HISS": ["0", "−1"], "TASK": ["0", "−1"], "r²SCAN": ["0", "−1"]}, "passivated": {"HSE06": ["0"], "HISS": ["0"], "r²SCAN": ["0"]}}, "charge_transition_levels_eV": {"bare": {"0/−1": {"HSE06": 1.49, "HISS": 1.93, "TASK": 0.95, "r²SCAN": 0.96}}, "passivated": "No deep level was found."}, "agreement_of_the_functionals": {"all_give_the_reaction_with_the_elements_one_sign": true, "all_give_one_effect_on_the_gap": true}, "bare_at_mid-gap_in_HSE06": [{"charge": "−1", "net_spin_moment_mu_B": 0, "atoms": [{"atom": "N6", "bonds_angstrom": {"Ga24": 1.854, "Ga20": 1.859, "Ga27": 1.86}, "bond_angles_degrees": [113.5, 113.5, 115.2], "iao_charge": -0.91, "iao_charge_in_the_clean_stack": -0.82}], "largest_move_of_a_host_atom_angstrom": {"within 5 Å": 0.12, "beyond": 0.04}, "localised_orbitals": [{"eV": 0.96, "spin": "both", "filling": 1.0, "share_on_the_near_atoms": 0.91, "largest_shares": {"N6": 0.63}}], "included_correction_for_periodic_images_eV": 0.11}], "passivated_in_HSE06": [{"charge": "0", "net_spin_moment_mu_B": 0, "atoms": [{"atom": "S286", "bonds_angstrom": {"Ga24": 2.247, "Ga20": 2.248, "Ga27": 2.265}, "bond_angles_degrees": [99.7, 101.2, 101.8], "iao_charge": -0.16}], "new_bonds_angstrom": {"Ga20–S286": 2.25, "Ga24–S286": 2.25, "Ga27–S286": 2.27}, "largest_move_of_a_host_atom_angstrom": {"within 5 Å": 0.14, "beyond": 0.05}, "included_correction_for_periodic_images_eV": 0.0, "near_atoms_angstrom": {"S286": [0.0, 0.0, 0.0], "Ga24": [1.87, 0.59, 1.1], "Ga20": [-1.5, 1.4, 0.91], "Ga27": [-0.48, -1.94, 1.06], "O216": [1.54, -1.61, -1.85], "O249": [-1.89, -0.68, -2.17], "N10": [2.21, 2.31, 0.35], "N15": [3.08, -0.78, 0.52], "N9": [-2.25, -2.31, 0.42], "O219": [0.53, 2.41, -2.11], "N7": [-0.99, 3.11, 0.21], "N2": [-3.19, 0.72, 0.21], "N12": [0.86, -3.14, 0.38], "Al259": [2.99, -0.81, -1.31], "Al222": [-2.15, -2.28, -1.44], "N35": [-1.39, 1.27, 2.89], "N39": [1.74, 0.52, 3.01]}}], "charges_tried_and_not_held_with_the_passivant": {"r²SCAN": {"+2": "a hole lay in the stack's own filled states, wholly or in part", "+1": "a hole lay in the stack's own filled states, wholly or in part"}}, "run_times": ["r²SCAN relaxation in our DFT code, 8 runs (284 to 285 atoms): 92 to 1,877 s each on 16 vCPUs (AMD EPYC, Intel Xeon).", "search of the defect's forms with the learned potential PET-MAD, 2 runs (284 atoms): 158 to 208 s each on 16 vCPUs (AMD EPYC, Intel Xeon).", "r²SCAN single point with a search for lower states in our DFT code, 5 runs (284 to 285 atoms): 141 to 985 s each on 16 vCPUs (AMD EPYC, Intel Xeon).", "r²SCAN rough single points on the proposed forms in our DFT code, 3 runs (284 atoms): 107 to 311 s each on 16 vCPUs (AMD EPYC 9755, Intel Xeon).", "HSE06 relaxation in our DFT code, 2 runs (284 to 285 atoms): 342 to 488 s each on 16 vCPUs (AMD EPYC, Intel Xeon).", "HSE06 single point with a search for lower states in our DFT code (285 atoms): 611 s on 32 vCPUs (AMD EPYC).", "HSE06 relaxation in our DFT code (284 atoms): 686 s on 32 vCPUs (Intel Xeon).", "HSE06 relaxation in our DFT code, 2 runs (284 atoms): 14 to 33 s each on one H100.", "HSE06 single point with a search for lower states in our DFT code, 4 runs (284 atoms): 41 to 53 s each on one H100.", "HISS single point with a search for lower states in our DFT code, 3 runs (284 atoms): 54 to 58 s each on one H100.", "HISS single point with a search for lower states in our DFT code (285 atoms): 607 s on 32 vCPUs (AMD EPYC).", "TASK single point with a search for lower states in our DFT code, 2 runs (284 atoms): 13 to 19 s each on one H100.", "TASK single point with a search for lower states in our DFT code (285 atoms): 132 s on 16 vCPUs (AMD EPYC).", "r²SCAN relaxation in our DFT code, 7 runs (284 atoms): 11 to 20 s each on one H100.", "r²SCAN single point with a search for lower states in our DFT code (284 atoms): 13 s on one H100."]}